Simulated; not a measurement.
{"formula": "La6As5Se", "space_group": "C2/m", "property": "surface energy and work function", "of": {"face": "(1 0 -1)", "termination": "La6As5Se, with La6As5Se at 3.08 Å beneath it as cut"}, "method": {"name": "r²SCAN+rVV10 on a slab", "program": "dft", "known_error": "In our r²SCAN tests, work functions were 0.2 eV too low on average and up to 0.7 (37 faces of 16 crystals), and five elements' mean surface energies within 21% of measurement; compounds' are untested."}, "notes": ["The surface stress is rough: in our test on one face of a metal, it went from 0.8 to 1.9 N/m with the mesh and the thickness.", "The cut breaks 8.8 La–As (3.04 to 3.08 Å) and 1.8 La–Se (3.12 Å) bonds per nm², for the two new faces together.", "The slab is bare and stoichiometric. A learned potential (PET-OMat) chose its cut and starting positions, from which r²SCAN+rVV10 relaxed it. A reconstruction may have been missed, and no other thickness was tried."], "values": {"surface_energy_J_per_m2": 0.78, "work_function_eV": 3.14, "tensile_surface_stress_averaged_over_directions_N_per_m": 1.1, "outer_atoms_move_out_from_slab_middle_A": {"La": -0.1, "As": 0.0, "Se": 0.04}}, "structure": {"cell": {"a": 7.541, "b": 13.068, "c": 7.54, "beta": 109.47}, "sites": [["La", "4i", 0.2466, 0, 0.7529], ["La", "8j", 0.2469, 0.1689, 0.2474], ["As", "2a", 0, 0, 0], ["As", "4g", 0, 0.3345, 0], ["As", "4h", 0, 0.1669, 0.5], ["Se", "2d", 0, 0.5, 0.5]], "relaxed_in": "r²SCAN+rVV10", "starting_structure": "a calculated one from the Alexandria database", "slab": {"atoms": 48, "thickness_A": 12.3, "surface_cell": {"a": 8.71, "b": 13.07, "gamma": 90.0}}}, "ground_state": {"method": "r²SCAN+rVV10", "program": "dft", "energy_above_hull_meV_per_atom": 0, "magnetic_order": "none"}, "run_times": {"this_property": ["The learned potential PET-OMat, first guess at the structure, which DFT may not use (12 atoms): 6 s on 4 vCPUs (AMD EPYC).", "The learned potential PET-OMat, screening and relaxations of candidate slabs, 3 runs (at most 112 atoms): from 24 s (1 face) to 3.5 min (17 faces) on 16 vCPUs (AMD EPYC), summing to 4.5 min.", "r²SCAN+rVV10 relaxation in a fixed cell, 3 runs (cell with vacuum): from 86 s (24 atoms, 25 k-points, 4 steps) to 2.1 min (48 atoms, 12 k-points, 5 steps) on 16 vCPUs (Intel Xeon), summing to 5.2 min.", "r²SCAN+rVV10 single point, 6 runs: from 83 s (12 atoms, 660 k-points) to 3.4 min (48 atoms, 30 k-points, cell with vacuum) on 16 vCPUs (Intel Xeon), summing to 13 min.", "Together these used 6.2 vCPU-hours.", "These runs were for 3 cuts of its faces together."]}}